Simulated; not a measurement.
{"formula": "MnAmO3", "space_group": "Pnma", "property": "relaxed structure and formation energy", "method": {"name": "r²SCAN+U (U = 1.7 eV on Mn)", "program": "dft", "known_error": "On oxides and halides with a U in our tests, it missed measured formation enthalpies by 0.03 eV per atom and volumes by 1% on average."}, "notes": ["DFT took every step of the relaxation. No distortion of lower symmetry was looked for, except any that an order of spins or orbitals brings, so the crystal may be unstable against one.", "The hull is built from a list of measured and predicted phases of these elements, in the same method. Most of those were relaxed by a learned potential and then loosely by DFT, which in a few left the potential's cell as it was.", "The energies of the metals with a U, and of O₂, F₂ and Cl₂, each have a shift that is fitted to measured formation enthalpies.", "The density takes Am's mass number as 243.", "A label such as O1 counts that element's sites, in the structure's order.", "The formation energy is relative to Mn's fitted energy, distorted double hcp Am (antiferromagnetic in r²SCAN, unlike the real metal) and O₂'s fitted energy.", "Nearly all the compounds of Am from which the hull is built are copies of like elements' compounds, so a missing competing phase is likelier than usual.", "A partly filled 5f shell has several states in r²SCAN, and a calculation can end in one that is up to 0.1 eV per atom above the lowest, with another gap and another ranking of the magnetic orders. An order of the 5f electrons can distort a crystal far more here than it really does: in our tests it strained a cubic one by 3.5%. In our tests against measurement, r²SCAN bound trivalent americium too weakly, by about 0.8 eV for each Am atom, and tetravalent by 0.4. So it can make americium divalent where it really isn't.", "The moments on americium are the spins alone, without the orbital moment. In trivalent americium, the usual kind, the orbital moment cancels the spin, so americium may really have no moment.", "Americium has no stable isotope, so this crystal is radioactive.", "r²SCAN+U can choose the wrong magnetic order, or give one to a crystal that really has none."], "caution": "Some of these results are doubtful; see the notes after them.", "structure": {"cell": {"a": 5.845, "b": 7.555, "c": 5.413}, "sites": [["Mn", "4a", 0, 0, 0], ["Am", "4c", 0.0648, 0.25, 0.4924], ["O", "4c", 0.4742, 0.25, 0.5866], ["O", "8d", 0.1731, 0.5403, 0.704]], "relaxed_in": "r²SCAN+U (U = 1.7 eV on Mn)", "before_relaxation": {"source": "a guess, made by putting other elements into another crystal's structure, with its cell estimated from like compounds, by learned potentials and a fit to DFT's volumes", "left_out_as_compressed": true, "compared_with": "the relaxed cell, which is over 3% larger"}}, "values": {"formation_energy_eV_per_atom": -2.715, "energy_above_hull_meV_per_atom": 14, "band_gap_eV": 0.0, "states_at_fermi_level_per_eV_per_atom": 0.07, "unenhanced_sommerfeld_coefficient_mJ_per_K2_per_mol_of_atoms": 0.16, "density_g_per_cm3": 9.61, "volume_Å3_per_atom": 11.95, "magnetic_order": "ferrimagnetic", "kind_of_order_is_decided_in_this_method": true, "net_moment_μB_per_formula_unit": 1.99, "formation_energy_with_spin_orbit_eV_per_atom": -2.746, "band_gap_with_spin_orbit_eV": 0.0, "states_at_fermi_level_with_spin_orbit_per_eV_per_atom": 0.19, "dimensions_of_bonding": 3, "is_polar": false, "nearest_neighbours_Å": {"Mn–O": 1.92, "Am–O": 2.34}, "neighbours": {"Mn": "6 O (2 at 1.92, 2 at 1.95 and 2 at 2.23 Å) [MnO₆ octahedron, uneven bonds, angles 87 to 93°]", "Am": "8 O at 2.34 to 2.70 Å [1 more O at 3.18 Å]", "O1": "2 Mn at 1.95 Å (151° apart) and 2 Am at 2.34 and 2.45 Å", "O2": "2 Mn at 1.92 and 2.23 Å and 3 Am (1 at 2.36, 1 at 2.55 and 1 at 2.70 Å)"}, "shortest_distances_of_other_pairs_Å": {"Mn–Am": 3.17, "Mn–Mn": 3.78, "Am–Am": 3.85}, "lowest_mixture_of_other_formulas": [{"formula": "Am9O16", "space_group": "P-1", "share_of_atoms": 0.556, "formation_energy_eV_per_atom": -3.286, "structure_is_by_analogy": true}, {"formula": "Mn3O4", "space_group": "I4_1/amd", "share_of_atoms": 0.311, "formation_energy_eV_per_atom": -2.061}, {"formula": "MnO", "space_group": "Fm-3m", "share_of_atoms": 0.133, "formation_energy_eV_per_atom": -1.97, "structure_is_from": "the Materials Project"}], "energy_above_that_mixture_meV_per_atom": 14}, "notes_on_the_results": {"notes": ["The values with spin–orbit coupling rest on a further run, with no atom moved and the spins started along c. All the others leave it out. With Pa to Cm we haven't tested the coupling's effect on the formation energy against measurement, and it can differ much between functionals and between programs. The coupling's change in the states at the Fermi level is only rough, above all near a band's edge, since its tetrahedra aren't corrected for the bands' curvature.", "The states at the Fermi level are averaged over about 0.1 eV. Its bands overlap so little that this average may be what gives it most of them, so they and the Sommerfeld coefficient are only rough.", "The crystal's relaxation began in space group P2_1/c with 20 atoms in the primitive cell, and ended within 0.03 Å of the higher symmetry of space group Pnma.", "Through its 6 O, Mn shares faces with 2 Am, edges with 4 Am, and corners with 6 Mn (Mn–O–Mn 148 to 151°) and 2 Am. Through its 8 O, Am shares faces with 2 Mn, edges with 4 Mn and 4 Am, and corners with 2 Mn and 6 Am.", "Another structure of this formula, one built by analogy with a form of EuFeO₃, in space group Imma, lies 37 meV per atom above the crystal.", "The relaxed crystal is itself among the listed phases, one built by analogy with a form of SmMnO₃.", "Occupations of the d shells' natural orbitals, out of 1 for each spin, with U = 1.7 eV on Mn: Mn, majority 1.00, 0.99 × 2, 0.96, 0.50 and minority 0.24, 0.14, 0.10, 0.08, 0.06.", "The electrons with a U may settle in several states, and this is the lowest that a search found in this cell.", "It has no gap, as the valence and conduction bands overlap, by at least 0.11 eV. r²SCAN puts the filled 5f levels of americium too high and the empty ones too low, which can close a gap, and then makes its magnetic order unreliable.", "With spin–orbit coupling it has no gap, as the valence and conduction bands, of both spins together, overlap by at least 0.02 eV. Without it there is none, as they overlap by at least 0.02 eV. The two overlaps come from different k-points, so a change in them needn't all be the coupling's.", "The crystal comes out as a metal with its U, which suits insulators: a U favours moments, and an order of charges or orbitals that would open a gap can be missed.", "r²SCAN+U can leave a compound of trivalent Mn without a gap, and in another magnetic order, where the real one is an insulating antiferromagnet."]}, "run_times": {"relaxation_and_ground_state": ["r²SCAN+U single point, 4 runs (20 atoms, spin-polarised): from 36 s (24 k-points, light settings) to 1.8 min (36 k-points) on 4 vCPUs (Intel Xeon), summing to 4.8 min.", "r²SCAN+U single point, 39 runs (spin-polarised): from 24 s (20 atoms, 120 k-points, light settings) to 2.6 min (40 atoms, 54 k-points, light settings) on 16 vCPUs, summing to 44 min.", "r²SCAN+U search for the lowest filling of the orbitals, 2 runs (20 atoms, 12 k-points, spin-polarised, light settings): 29 s to 5.8 min each on 4 vCPUs (Intel Xeon).", "r²SCAN+U relaxation, 5 runs (20 atoms, spin-polarised): from 4.7 min (392 k-points, 2 steps) to 14 min (168 k-points, 18 steps) on 16 vCPUs (Intel Xeon), summing to 44 min.", "r²SCAN+U single point with band energies, 3 runs (20 atoms, 392 k-points, spin-polarised): from 2.9 min (bands at 14 k-points) to 5.2 min (bands at 274 k-points) on 16 vCPUs (Intel Xeon), summing to 12 min.", "r²SCAN+U single point with density of states (20 atoms, 80 k-points, 640-point k-mesh for the density of states, spin-polarised): 1.8 min on 16 vCPUs (Intel Xeon).", "r²SCAN+U+SOC single point with density of states (20 atoms, 80 k-points, 640-point k-mesh for the density of states): 13 min on 16 vCPUs (Intel Xeon).", "r²SCAN+U+SOC single point with band energies (20 atoms, 80 k-points, bands at 21 k-points): 4.8 min on 16 vCPUs (Intel Xeon).", "Together these used 33 vCPU-hours."]}}